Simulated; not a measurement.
{"formula": "FeAl", "space_group": "P4/mmm", "property": "core-level shift in X-ray photoemission", "of": {"line": "Fe 2p", "reference": "LaFePO, in space group 129"}, "method": {"name": "r²SCAN without spin–orbit coupling, with a core electron lifted to the Fermi level on one atom in a supercell of 32 atoms, and the valence electrons relaxed (ΔSCF). Our own script subtracts the reference crystal's result", "program": "VASP 6.6.1", "known_error": "Our only tests on magnets were ten lines of Fe, Co, Ni, NiO, Co₃Sn₂S₂, CuBi₂O₄ and VN (to which r²SCAN gives moments), of which divalent Cu's lay 1.5 eV below the measured one, and the others from 0.7 below to 0.4 above, while in ionic oxides without moments most lines were about 1 eV too high."}, "notes": ["A positive shift is a higher binding energy than the reference's. The initial-state part is from the level's depth in the ground state, and the screening part is positive where the hole is screened less well than in the reference. Satellites, vibrations and surfaces are left out.", "The level's depth is from the crystal's own cell, and the screening part from two runs of the supercell with the same settings, with the hole and without. There the hole's atom is a species of its own, and the others may have softer PAW files.", "The reference was calculated at its structure as relaxed in r²SCAN.", "The remaining notes are on the crystal's structure and ground state.", "A real form can lie above another if it is made at high pressure or temperature. DFT can also misrank two forms, as r²SCAN puts rutile above anatase, and hcp Co above bcc.", "r²SCAN puts the magnetic metals Cr, Fe and Co too low in energy beside many of their compounds, so one that has been made can seem unstable, most of all where that element is among its competing phases.", "r²SCAN can give a metal moments that are too large, or that the real one lacks, and can choose the wrong order."], "caution": "Some of these results are doubtful; see the notes after them.", "structure": {"cell": {"a": 3.052, "c": 2.711}, "sites": [["Fe", "1a", 0, 0, 0], ["Al", "1d", 0.5, 0.5, 0.5]], "relaxed_in": "r²SCAN", "starting_structure": "a measured one from the Crystallography Open Database"}, "values": {"binding_energy_shift_eV": null, "counted_from": "the Fermi level", "reference_counted_from": "the Fermi level"}, "ground_state": {"method": "r²SCAN", "program": "our DFT code", "energy_above_hull_meV_per_atom": 45, "magnetic_order": "antiferromagnetic"}, "notes_on_the_results": {"notes": ["With the hole, its atom's moment went from 2.3 to 0.1 μB, which is more than an electron that screens it could do. The electrons have probably ended in another spin state, so these numbers aren't counted as this crystal's values.", "These are the figures that aren't counted. Fe: 706.91 eV, which is 0.11 higher than in LaFePO: +0.19 from the level's depth in the ground state, and −0.08 from the screening of the hole.", "The spins were started in the crystal's antiferromagnetic order. The reference, LaFePO, is calculated with no moments allowed, so any shift includes what the moments themselves do. The calculated moment on Fe, if it is real, would split the line into a multiplet. That is left out, since the level is averaged over both spins, so a spectrum's tallest peak may lie elsewhere.", "The remaining notes are on the crystal's structure and ground state.", "The crystal's relaxation began in space group Pm-3m with 2 atoms in the primitive cell, and didn't keep that symmetry.", "Another structure of this formula, one built by analogy with a form of FeGa, in space group R-3m, lies 34 meV per atom below the crystal."]}, "run_times": {"this_property": ["VASP, r²SCAN ground state with its core levels, 2 runs: 1.9 min (4 atoms, 4,056 k-points, spin-polarised) and 13 min (8 atoms, 648 k-points) on 16 vCPUs (AMD EPYC).", "VASP, r²SCAN ΔSCF core-level binding energy from a ground state and a core-hole run, 2 runs: 12 min (32 atoms, 75 k-points, spin-polarised) and 51 min (64 atoms, 3×3×3 k-mesh) on 16 vCPUs (Intel Xeon).", "Together these used 21 vCPU-hours.", "Its runs, timed or not, include those on its reference."]}}